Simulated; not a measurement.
{"formula": "MgNi9In2", "space_group": "R-3m", "property": "magnetocrystalline anisotropy and orbital moments", "method": {"name": "r²SCAN with spin–orbit coupling, in the projected form, by second variation, summed by tetrahedra, without the spins' canting", "program": "dft", "known_error": "On 20 ferromagnetic metals in our tests, given their measured structures and orders, it had the measured easy direction for 16 and the anisotropy constant within a factor of two for 10, but another order can reverse its sign. r²SCAN has no unique form for spins that can tilt. On 60 random magnets with small cells, in the DFT code but with smearing, older PAW data and coarser k-meshes, the spin–orbit part in its multicollinear form, which we trust less, differed from the projected form's by a median of 21%, and had the other sign for 6."}, "notes": ["The anisotropy is for 0 K, and includes the dipolar energy. We haven't tested the orbital moments against measurements.", "An element's sites are numbered as they come in the structure.", "The remaining notes are on the crystal's structure and ground state.", "r²SCAN can give a metal moments that are too large, or that the real one lacks, and can choose the wrong order."], "structure": {"cell": {"a": 4.779, "c": 23.586}, "sites": [["Mg", "3a", 0, 0, 0], ["Ni", "3b", 0, 0, 0.5], ["Ni", "6c", 0, 0, 0.3339], ["Ni", "18h", 0.1654, 0.8346, 0.2507], ["In", "6c", 0, 0, 0.1385]], "relaxed_in": "r²SCAN", "starting_structure": "a calculated one from the Alexandria database"}, "values": {"anisotropy_constant_MJ_per_m3": -0.31, "anisotropy_energy_meV_per_magnetic_atom": -0.038, "easy_plane_at_right_angles_to": "c", "direction_is_clear_of_the_k_point_error": true, "field_that_turns_it_out_of_the_plane_T": 2.8, "spin_magnetisation_T": 0.28, "orbital_moments_μB": {"spins along c": {"Ni1": 0.014, "Ni2": 0.042, "Ni3": 0.036}, "spins along a": {"Ni1": 0.02, "Ni2": 0.053, "Ni3": 0.036}}}, "ground_state": {"method": "r²SCAN", "program": "dft", "energy_above_hull_meV_per_atom": 91, "magnetic_order": "ferromagnetic"}, "notes_on_the_results": {"notes": ["Spin–orbit coupling is added to the collinear state by second variation. In r²SCAN the spin moments within atomic spheres are Ni1 0.22, Ni2 0.60, Ni3 0.47 μB.", "The spins lie in the plane at right angles to c. Along c they cost 0.0382 meV per magnetic atom more, so K = −0.315 MJ/m³, to within about 0.085 from the k-points and how they are summed.", "In meV per magnetic atom, the energy along a less that along c is made of −0.0178 from spin–orbit coupling in second variation with smearing, −0.0206 from removing the smearing and +0.0003 from the dipolar fields between the atoms (without a sample's shape). Half the change in each element's spin–orbit energy is Mg +0.0001, Ni −0.0191, In +0.0017. That splits what two elements cause together equally between them, and would add up to the first part if second order were exact. The shares leave out what removing the smearing adds, so they are at best a rough guide to which element causes the anisotropy.", "Orbital moments are means over a site's atoms, projected on orthogonalised (Löwdin) atomic orbitals, in second variation, and positive where parallel to the atom's spin.", "As a magnet it has no easy axis, and so no magnetic hardness.", "The dipolar part is summed over the spin density of the run without spin–orbit coupling. It leaves out each atom's field on itself, taking an atom to be all the points that lie nearest to it.", "In its projected form, r²SCAN sees the spin density only along the direction that is being tested, so a tilt of the spins away from that direction has no exchange field. Symmetry lets the spins cant when they lie along some of these directions. The projected form leaves out the energy of that canting, which can exceed the whole anisotropy, and reverse its sign.", "The finest k-mesh has 6,912 points. The directions' energies are summed on it by tetrahedra, which have no smearing but converge more slowly with the k-mesh. The density, the spin and orbital moments and the elements' shares have a Gaussian smearing of 0.1 eV. The PAW data and the cutoff, of 528 eV, are the defaults of the DFT code."]}, "run_times": {"this_property": ["r²SCAN single point (12 atoms, 256 k-points, spin-polarised): 31 s on 4 vCPUs (Intel Xeon).", "NumPy and SciPy, dipolar sum over the spin density: 7 s on 4 vCPUs (Intel Xeon).", "r²SCAN single point with force-theorem magnetic anisotropy, continued from the converged state, 2 runs (12 atoms, 256 k-points, spin-polarised): 4.5 min (2,048-point k-mesh for the non-self-consistent bands) and 9.9 min (6,912-point k-mesh for the non-self-consistent bands) on 4 vCPUs (Intel Xeon).", "Together these used 60 vCPU-minutes."]}}